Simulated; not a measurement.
{"formula": "Ba2GeTe4", "space_group": "Ama2", "property": "infrared spectrum", "method": {"name": "r²SCAN+rVV10, from the harmonic vibrations at Γ and the Born charges, with the response to a field in r²SCAN", "program": "dft", "known_error": "In our tests of r²SCAN on 200 measured infrared and Raman lines of 41 crystals, half of the frequencies were within 1.6% and nine in ten within 7%, soft ones worst, but no intensity was compared with a measurement."}, "notes": ["By symmetry, the optical modes are 8A2, seen in Raman spectra alone; and 11A1 + 8B1 + 12B2, seen in both Raman and infrared spectra.", "Only a few kinds of bond are examined in naming a mode's motion, so it may also stretch others.", "The lines are at their harmonic, transverse frequencies. Stability away from Γ wasn't calculated. Intensities are areas, averaged over directions and for a mole of the formula as it's written. A relative one has the largest as 100, and is null where symmetry forbids the line. Brackets give the direction of the field that is absorbed. Only the main shares of the kinetic energy are given.", "The values leave out spin–orbit coupling.", "The remaining notes are on the crystal's structure and ground state.", "Without spin–orbit coupling, a narrow gap in r²SCAN+rVV10 of a compound of Sb, Te, Hg or Tl can be too wide as well as too narrow.", "With spin–orbit coupling a gap in r²SCAN+rVV10 is usually too narrow, so it needn't be nearer the real one than the gap without."], "values": {"infrared_active_lines": 31, "strongest_line_cm-1": 128, "its_intensity_km_per_mol": 167, "total_intensity_km_per_mol": 904, "highest_polar_longitudinal_frequency_cm-1": 229, "lines": [{"frequency_cm-1": 24, "symmetry": "A2", "relative_intensity": null, "raman_active": true, "kinetic_energy": "Ba 56%, Te 44%"}, {"frequency_cm-1": 30, "symmetry": "B1 (∥ a)", "relative_intensity": 7, "raman_active": true, "kinetic_energy": "Te 51%, Ba 48%"}, {"frequency_cm-1": 35, "symmetry": "A1 (∥ c)", "relative_intensity": 0, "raman_active": true, "kinetic_energy": "Te 66%, Ba 24%", "motion": "shifts GeTe₄ groups"}, {"frequency_cm-1": 39, "symmetry": "B2 (∥ b)", "relative_intensity": 3, "raman_active": true, "kinetic_energy": "Te 60%, Ba 37%"}, {"frequency_cm-1": 40, "symmetry": "A1 (∥ c)", "relative_intensity": 2, "raman_active": true, "kinetic_energy": "Te 56%, Ba 37%"}, {"frequency_cm-1": 40, "symmetry": "A2", "relative_intensity": null, "raman_active": true, "kinetic_energy": "Ba 54%, Te 44%"}, {"frequency_cm-1": 44, "symmetry": "B2 (∥ b)", "relative_intensity": 3, "raman_active": true, "kinetic_energy": "Te 62%, Ba 25%", "motion": "shifts GeTe₄ groups"}, {"frequency_cm-1": 52, "symmetry": "B1 (∥ a)", "relative_intensity": 0, "raman_active": true, "kinetic_energy": "Te 52%, Ba 48%"}, {"frequency_cm-1": 59, "symmetry": "A2", "relative_intensity": null, "raman_active": true, "kinetic_energy": "Te 69%, Ge 22%", "motion": "shifts GeTe₄ groups"}, {"frequency_cm-1": 60, "symmetry": "A1 (∥ c)", "relative_intensity": 9, "raman_active": true, "kinetic_energy": "Ba 55%, Te 43%"}, {"frequency_cm-1": 66, "symmetry": "B1 (∥ a)", "relative_intensity": 5, "raman_active": true, "kinetic_energy": "Te 66%, Ba 25%"}, {"frequency_cm-1": 68, "symmetry": "B2 (∥ b)", "relative_intensity": 20, "raman_active": true, "kinetic_energy": "Ba 51%, Te 41%"}, {"frequency_cm-1": 76, "symmetry": "A2", "relative_intensity": null, "raman_active": true, "kinetic_energy": "Te 89%"}, {"frequency_cm-1": 76, "symmetry": "B1 (∥ a)", "relative_intensity": 8, "raman_active": true, "kinetic_energy": "Te 65%, Ba 28%"}, {"frequency_cm-1": 78, "symmetry": "B2 (∥ b)", "relative_intensity": 4, "raman_active": true, "kinetic_energy": "Te 55%, Ba 33%", "motion": "bends GeTe₄ groups"}, {"frequency_cm-1": 80, "symmetry": "A1 (∥ c)", "relative_intensity": 6, "raman_active": true, "kinetic_energy": "Te 51%, Ba 38%"}, {"frequency_cm-1": 81, "symmetry": "A2", "relative_intensity": null, "raman_active": true, "kinetic_energy": "Te 66%, Ba 32%", "motion": "turns GeTe₄ groups"}, {"frequency_cm-1": 82, "symmetry": "B2 (∥ b)", "relative_intensity": 9, "raman_active": true, "kinetic_energy": "Te 65%, Ba 33%"}, {"frequency_cm-1": 92, "symmetry": "B1 (∥ a)", "relative_intensity": 14, "raman_active": true, "kinetic_energy": "Te 80%, Ba 18%", "motion": "bends GeTe₄ groups"}, {"frequency_cm-1": 94, "symmetry": "A1 (∥ c)", "relative_intensity": 5, "raman_active": true, "kinetic_energy": "Te 55%, Ba 38%"}, {"frequency_cm-1": 94, "symmetry": "B2 (∥ b)", "relative_intensity": 32, "raman_active": true, "kinetic_energy": "Te 53%, Ba 43%"}, {"frequency_cm-1": 97, "symmetry": "B1 (∥ a)", "relative_intensity": 0, "raman_active": true, "kinetic_energy": "Te 55%, Ba 44%"}, {"frequency_cm-1": 99, "symmetry": "A2", "relative_intensity": null, "raman_active": true, "kinetic_energy": "Te 85%, Ba 15%", "motion": "bends GeTe₄ groups"}, {"frequency_cm-1": 100, "symmetry": "A1 (∥ c)", "relative_intensity": 4, "raman_active": true, "kinetic_energy": "Te 80%, Ba 19%", "motion": "bends GeTe₄ groups"}, {"frequency_cm-1": 102, "symmetry": "B2 (∥ b)", "relative_intensity": 0, "raman_active": true, "kinetic_energy": "Te 64%, Ba 36%"}, {"frequency_cm-1": 102, "symmetry": "A1 (∥ c)", "relative_intensity": 9, "raman_active": true, "kinetic_energy": "Te 75%, Ba 22%"}, {"frequency_cm-1": 109, "symmetry": "A2", "relative_intensity": null, "raman_active": true, "kinetic_energy": "Te 77%, Ba 23%"}, {"frequency_cm-1": 110, "symmetry": "B2 (∥ b)", "relative_intensity": 13, "raman_active": true, "kinetic_energy": "Ba 58%, Te 40%"}, {"frequency_cm-1": 128, "symmetry": "A1 (∥ c)", "relative_intensity": 100, "raman_active": true, "kinetic_energy": "Te 64%, Ba 35%"}, {"frequency_cm-1": 133, "symmetry": "B1 (∥ a)", "relative_intensity": 69, "raman_active": true, "kinetic_energy": "Ba 57%, Te 43%"}, {"frequency_cm-1": 134, "symmetry": "B2 (∥ b)", "relative_intensity": 12, "raman_active": true, "kinetic_energy": "Te 84%, Ba 16%", "motion": "stretches Ge–Te symmetrically"}, {"frequency_cm-1": 134, "symmetry": "A1 (∥ c)", "relative_intensity": 0, "raman_active": true, "kinetic_energy": "Te 99%", "motion": "stretches Ge–Te symmetrically"}, {"frequency_cm-1": 140, "symmetry": "B2 (∥ b)", "relative_intensity": 5, "raman_active": true, "kinetic_energy": "Te 64%, Ba 35%"}, {"frequency_cm-1": 211, "symmetry": "B2 (∥ b)", "relative_intensity": 59, "raman_active": true, "kinetic_energy": "Ge 72%, Te 28%", "motion": "stretches Ge–Te antisymmetrically"}, {"frequency_cm-1": 212, "symmetry": "A1 (∥ c)", "relative_intensity": 8, "raman_active": true, "kinetic_energy": "Ge 74%, Te 26%", "motion": "stretches Ge–Te antisymmetrically"}, {"frequency_cm-1": 218, "symmetry": "B1 (∥ a)", "relative_intensity": 69, "raman_active": true, "kinetic_energy": "Ge 73%, Te 27%", "motion": "stretches Ge–Te antisymmetrically"}, {"frequency_cm-1": 221, "symmetry": "A1 (∥ c)", "relative_intensity": 63, "raman_active": true, "kinetic_energy": "Ge 74%, Te 26%", "motion": "stretches Ge–Te antisymmetrically"}, {"frequency_cm-1": 224, "symmetry": "B2 (∥ b)", "relative_intensity": 2, "raman_active": true, "kinetic_energy": "Ge 75%, Te 24%", "motion": "stretches Ge–Te antisymmetrically"}, {"frequency_cm-1": 225, "symmetry": "A2", "relative_intensity": null, "raman_active": true, "kinetic_energy": "Ge 74%, Te 26%", "motion": "stretches Ge–Te antisymmetrically"}]}, "structure": {"cell": {"a": 11.383, "b": 11.529, "c": 8.26}, "sites": [["Ba", "4a", 0, 0, 0], ["Ba", "4b", 0.25, 0.1984, 0.4372], ["Ge", "4b", 0.25, 0.2781, 0.9632], ["Te", "4b", 0.25, 0.0798, 0.8104], ["Te", "4b", 0.25, 0.4317, 0.7321], ["Te", "8c", 0.0583, 0.2922, 0.1345]], "relaxed_in": "r²SCAN+rVV10", "starting_structure": "a calculated one, made by putting other elements into a structure from the Materials Project or the Crystallography Open Database and relaxing it with the learned potential PET-OMat"}, "ground_state": {"method": "r²SCAN+rVV10", "program": "dft", "energy_above_hull_meV_per_atom": 37, "magnetic_order": "none"}, "notes_on_the_results": {"notes": ["The Born charges, as means over directions and each element's atoms, are 2.68 for Ba, 2.39 for Ge and −1.94 for Te. A line's dipole needn't follow from the mean Born charges, since their principal values run from 2.32 to 3.38 for Ba and from −2.82 to −1.50 for Te."]}, "run_times": {"this_property": ["r²SCAN+rVV10 finite-difference Γ-point phonons with their ground state (14 atoms, 48 k-points): 6.0 min on 16 vCPUs (Intel Xeon).", "r²SCAN DFPT permittivity and Born charges with their ground state (14 atoms, 48 k-points, further k-points of its own for the field's response): 96 s on 16 vCPUs (Intel Xeon).", "Together these used 2.0 vCPU-hours."]}}